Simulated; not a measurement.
{"series": "Pb on Si in Si₃Ge", "what_changes": "the dopant's concentration, and with it the shape of its ordered array", "about": "These values are gathered from the members' own records, and the series may have further members that aren't given here. A pair of members is compared in the methods that have both. The methods disagree on it if two put it in opposite orders, each by more than any stated margin, and it's otherwise too close to tell if one is within that margin. Signs are counted likewise. A percentage is null where the mean size is within the margin. Agreement between methods doesn't show that they're right.", "quantities": [{"quantity": "free electrons for each dopant, with holes negative", "methods_and_checks": ["Plane-wave PAW calculations in VASP 6.6.1 (our patched build) of ordered supercells with the undoped lattice, on r²SCAN's structures (with rVV10 in a layered host), with no spin–orbit coupling. Our own script unfolds their bands onto the host's."], "members": [{"member": "1.04% of the Si sites (3.8×10²⁰ cm⁻³)", "note": "It takes the site Si 2g, beside 2 Si and 2 Ge. Another site or form lies close, and the other methods might prefer it.", "HSE06": 0.0, "r²SCAN": 0.0, "TASK": 0.0, "LAK": 0.0}, {"member": "2.08% of the Si sites (7.5×10²⁰ cm⁻³)", "note": "It takes the site Si 2g, beside 2 Si and 2 Ge. Another site or form lies close, and the other methods might prefer it.", "HSE06": 0.0, "r²SCAN": 0.0, "TASK": 0.0, "LAK": 0.0}, {"member": "4.17% of the Si sites (1.5×10²¹ cm⁻³)", "note": "It takes the site Si 2g, beside 2 Si and 2 Ge. Another site or form lies close, and the other methods might prefer it.", "HSE06": 0.0, "r²SCAN": 0.0, "TASK": 0.0, "LAK": 0.0}], "agreement": {"margin": 0.15, "all methods": {"on_each_member's_sign": {"agree": 0, "disagree": 0, "too_close_to_tell": 3}, "on_each_pair's_order": {"agree": 0, "disagree": 0, "too_close_to_tell": 3}}, "r²SCAN against HSE06": {"on_each_member's_sign": {"agree": 0, "disagree": 0, "too_close_to_tell": 3}, "on_each_pair's_order": {"agree": 0, "disagree": 0, "too_close_to_tell": 3}, "mean_difference": 0.0, "mean_absolute_difference_as_percent_of_the_mean_size": null, "mean_absolute_difference_in_changes_between_members_as_percent_of_their_mean_size": null}, "TASK against HSE06": {"on_each_member's_sign": {"agree": 0, "disagree": 0, "too_close_to_tell": 3}, "on_each_pair's_order": {"agree": 0, "disagree": 0, "too_close_to_tell": 3}, "mean_difference": 0.0, "mean_absolute_difference_as_percent_of_the_mean_size": null, "mean_absolute_difference_in_changes_between_members_as_percent_of_their_mean_size": null}, "LAK against HSE06": {"on_each_member's_sign": {"agree": 0, "disagree": 0, "too_close_to_tell": 3}, "on_each_pair's_order": {"agree": 0, "disagree": 0, "too_close_to_tell": 3}, "mean_difference": 0.0, "mean_absolute_difference_as_percent_of_the_mean_size": null, "mean_absolute_difference_in_changes_between_members_as_percent_of_their_mean_size": null}}}, {"quantity": "the gap between the cell's own filled and empty bands, at the undoped lattice, in eV", "methods_and_checks": ["Plane-wave PAW calculations in VASP 6.6.1 (our patched build) of ordered supercells with the undoped lattice, on r²SCAN's structures (with rVV10 in a layered host), with no spin–orbit coupling. Our own script unfolds their bands onto the host's. It's over the k-points that were run, and counts the dopant's own bands. It's negative where they overlap, and isn't given where the carriers are clearly free or a band is partly filled."], "members": [{"member": "1.04% of the Si sites (3.8×10²⁰ cm⁻³)", "note": "It takes the site Si 2g, beside 2 Si and 2 Ge. Another site or form lies close, and the other methods might prefer it.", "HSE06": 0.859, "r²SCAN": 0.512, "TASK": 0.714, "LAK": 0.872}, {"member": "2.08% of the Si sites (7.5×10²⁰ cm⁻³)", "note": "It takes the site Si 2g, beside 2 Si and 2 Ge. Another site or form lies close, and the other methods might prefer it.", "HSE06": 0.847, "r²SCAN": 0.501, "TASK": 0.701, "LAK": 0.856}, {"member": "4.17% of the Si sites (1.5×10²¹ cm⁻³)", "note": "It takes the site Si 2g, beside 2 Si and 2 Ge. Another site or form lies close, and the other methods might prefer it.", "HSE06": 0.78, "r²SCAN": 0.45, "TASK": 0.643, "LAK": 0.781}], "agreement": {"margin": 0.01, "all methods": {"on_each_member's_sign": {"agree": 3, "disagree": 0}, "on_each_pair's_order": {"agree": 3, "disagree": 0}}, "r²SCAN against HSE06": {"on_each_member's_sign": {"agree": 3, "disagree": 0}, "on_each_pair's_order": {"agree": 3, "disagree": 0}, "mean_difference": -0.341, "mean_absolute_difference_as_percent_of_the_mean_size": 41.2, "mean_absolute_difference_in_changes_between_members_as_percent_of_their_mean_size": 21.5}, "TASK against HSE06": {"on_each_member's_sign": {"agree": 3, "disagree": 0}, "on_each_pair's_order": {"agree": 3, "disagree": 0}, "mean_difference": -0.143, "mean_absolute_difference_as_percent_of_the_mean_size": 17.2, "mean_absolute_difference_in_changes_between_members_as_percent_of_their_mean_size": 11.4}, "LAK against HSE06": {"on_each_member's_sign": {"agree": 3, "disagree": 0}, "on_each_pair's_order": {"agree": 3, "disagree": 0}, "mean_difference": 0.00767, "mean_absolute_difference_as_percent_of_the_mean_size": 0.9, "mean_absolute_difference_in_changes_between_members_as_percent_of_their_mean_size": 15.2}}}, {"quantity": "the change in the gap between the host's band edges, at the undoped lattice, in eV", "methods_and_checks": ["Plane-wave PAW calculations in VASP 6.6.1 (our patched build) of ordered supercells with the undoped lattice, on r²SCAN's structures (with rVV10 in a layered host), with no spin–orbit coupling. Our own script unfolds their bands onto the host's. None of these functionals has the carriers' dynamical screening, which narrows a real doped crystal's gap, and only the hybrid has part of their exchange. The gap's narrowing by carriers missed our check: for Si in β-Ga₂O₃ and Zn in GaAs, HSE06 gave only about 12% of that inferred from measurements, and the meta-GGAs about 5%. For 11 isovalent dopants in tetrahedral hosts and In₂O₃, HSE06's change of gap, with the lattice free, always had the measured sign, and a median error of 0.02 eV, or 18% (15 to 34% in the meta-GGAs). It missed our check on the differences between one host's dopants. The array's shape matters. For 147 dopants in two shapes of cell, scaled to one concentration, r²SCAN's change of gap differed by a median of 0.012 eV (28% of it), and for one in ten by over 0.04 eV, or more than its own size. The edges are the host's own, at Γ and at M, and each is the mean of any states that the dopant splits, at one k-point of the cell. Its own states, a split-off one or another valley may lie further into the gap."], "members": [{"member": "1.04% of the Si sites (3.8×10²⁰ cm⁻³)", "note": "It takes the site Si 2g, beside 2 Si and 2 Ge. Another site or form lies close, and the other methods might prefer it.", "HSE06": -0.038, "r²SCAN": -0.033, "TASK": -0.034, "LAK": -0.045}, {"member": "2.08% of the Si sites (7.5×10²⁰ cm⁻³)", "note": "It takes the site Si 2g, beside 2 Si and 2 Ge. Another site or form lies close, and the other methods might prefer it.", "HSE06": -0.049, "r²SCAN": -0.041, "TASK": -0.045, "LAK": -0.058}, {"member": "4.17% of the Si sites (1.5×10²¹ cm⁻³)", "note": "It takes the site Si 2g, beside 2 Si and 2 Ge. Another site or form lies close, and the other methods might prefer it.", "HSE06": -0.105, "r²SCAN": -0.086, "TASK": -0.093, "LAK": -0.121}], "agreement": {"margin": 0.01, "all methods": {"on_each_member's_sign": {"agree": 3, "disagree": 0}, "on_each_pair's_order": {"agree": 2, "disagree": 0, "too_close_to_tell": 1}}, "r²SCAN against HSE06": {"on_each_member's_sign": {"agree": 3, "disagree": 0}, "on_each_pair's_order": {"agree": 2, "disagree": 0, "too_close_to_tell": 1}, "mean_difference": 0.0107, "mean_absolute_difference_as_percent_of_the_mean_size": 16.7, "mean_absolute_difference_in_changes_between_members_as_percent_of_their_mean_size": 20.9}, "TASK against HSE06": {"on_each_member's_sign": {"agree": 3, "disagree": 0}, "on_each_pair's_order": {"agree": 3, "disagree": 0}, "mean_difference": 0.00667, "mean_absolute_difference_as_percent_of_the_mean_size": 10.4, "mean_absolute_difference_in_changes_between_members_as_percent_of_their_mean_size": 11.9}, "LAK against HSE06": {"on_each_member's_sign": {"agree": 3, "disagree": 0}, "on_each_pair's_order": {"agree": 3, "disagree": 0}, "mean_difference": -0.0107, "mean_absolute_difference_as_percent_of_the_mean_size": 16.7, "mean_absolute_difference_in_changes_between_members_as_percent_of_their_mean_size": 13.4}}}, {"quantity": "the change in the gap once the lattice is free, in eV", "methods_and_checks": ["Plane-wave PAW calculations in VASP 6.6.1 (our patched build) of ordered supercells with the undoped lattice, on r²SCAN's structures (with rVV10 in a layered host), with no spin–orbit coupling. Our own script unfolds their bands onto the host's. None of these functionals has the carriers' dynamical screening, which narrows a real doped crystal's gap, and only the hybrid has part of their exchange. The gap's narrowing by carriers missed our check: for Si in β-Ga₂O₃ and Zn in GaAs, HSE06 gave only about 12% of that inferred from measurements, and the meta-GGAs about 5%. For 11 isovalent dopants in tetrahedral hosts and In₂O₃, HSE06's change of gap, with the lattice free, always had the measured sign, and a median error of 0.02 eV, or 18% (15 to 34% in the meta-GGAs). It missed our check on the differences between one host's dopants. The array's shape matters. For 147 dopants in two shapes of cell, scaled to one concentration, r²SCAN's change of gap differed by a median of 0.012 eV (28% of it), and for one in ten by over 0.04 eV, or more than its own size. The edges are the host's own, at Γ and at M, and each is the mean of any states that the dopant splits, at one k-point of the cell. Its own states, a split-off one or another valley may lie further into the gap. To that is added the undoped host's change of gap, in r²SCAN, under the strain that would free the doped cell."], "members": [{"member": "1.04% of the Si sites (3.8×10²⁰ cm⁻³)", "note": "It takes the site Si 2g, beside 2 Si and 2 Ge. Another site or form lies close, and the other methods might prefer it.", "HSE06": -0.027, "r²SCAN": -0.022, "TASK": -0.023, "LAK": -0.034}, {"member": "2.08% of the Si sites (7.5×10²⁰ cm⁻³)", "note": "It takes the site Si 2g, beside 2 Si and 2 Ge. Another site or form lies close, and the other methods might prefer it.", "HSE06": -0.026, "r²SCAN": -0.018, "TASK": -0.022, "LAK": -0.035}, {"member": "4.17% of the Si sites (1.5×10²¹ cm⁻³)", "note": "It takes the site Si 2g, beside 2 Si and 2 Ge. Another site or form lies close, and the other methods might prefer it.", "HSE06": -0.059, "r²SCAN": -0.04, "TASK": -0.047, "LAK": -0.075}], "agreement": {"margin": 0.01, "all methods": {"on_each_member's_sign": {"agree": 3, "disagree": 0}, "on_each_pair's_order": {"agree": 2, "disagree": 0, "too_close_to_tell": 1}}, "r²SCAN against HSE06": {"on_each_member's_sign": {"agree": 3, "disagree": 0}, "on_each_pair's_order": {"agree": 2, "disagree": 0, "too_close_to_tell": 1}, "mean_difference": 0.0107, "mean_absolute_difference_as_percent_of_the_mean_size": 28.6, "mean_absolute_difference_in_changes_between_members_as_percent_of_their_mean_size": 42.4}, "TASK against HSE06": {"on_each_member's_sign": {"agree": 3, "disagree": 0}, "on_each_pair's_order": {"agree": 2, "disagree": 0, "too_close_to_tell": 1}, "mean_difference": 0.00667, "mean_absolute_difference_as_percent_of_the_mean_size": 17.9, "mean_absolute_difference_in_changes_between_members_as_percent_of_their_mean_size": 24.2}, "LAK against HSE06": {"on_each_member's_sign": {"agree": 3, "disagree": 0}, "on_each_pair's_order": {"agree": 2, "disagree": 0, "too_close_to_tell": 1}, "mean_difference": -0.0107, "mean_absolute_difference_as_percent_of_the_mean_size": 28.6, "mean_absolute_difference_in_changes_between_members_as_percent_of_their_mean_size": 27.3}}}, {"quantity": "the lattice's mean linear strain over the dopants' density, in Å³", "methods_and_checks": ["r²SCAN in VASP 6.6.1 (our patched build): the stress of an ordered supercell, relaxed at the undoped lattice, over the host's stiffness. Against measured lattices, for 17 dopants in Si, Ge, diamond, GaAs, GaSb and two oxides, the median error in the strain over the dopants' density was 0.25 Å³, or 9%, with every sign right, which passed our check. In those oxides, Nb's in SrTiO₃ was 1% too large, and Sn's in In₂O₃ 37% too small. It has no layered host."], "members": [{"member": "1.04% of the Si sites (3.8×10²⁰ cm⁻³)", "note": "It takes the site Si 2g, beside 2 Si and 2 Ge. Another site or form lies close, and the other methods might prefer it.", "r²SCAN": 5.09}, {"member": "2.08% of the Si sites (7.5×10²⁰ cm⁻³)", "note": "It takes the site Si 2g, beside 2 Si and 2 Ge. Another site or form lies close, and the other methods might prefer it.", "r²SCAN": 5.02}, {"member": "4.17% of the Si sites (1.5×10²¹ cm⁻³)", "note": "It takes the site Si 2g, beside 2 Si and 2 Ge. Another site or form lies close, and the other methods might prefer it.", "r²SCAN": 5.08}]}]}